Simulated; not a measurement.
{"formula": "Cs4HBr2F", "space_group": "P2/m", "property": "relaxed structure and formation energy", "method": {"name": "r²SCAN+rVV10", "program": "dft"}, "notes": ["A learned potential took the relaxation's first steps, and DFT finished it. No distortion of lower symmetry was looked for, except any that an order of spins or orbitals brings, so the crystal may be unstable against one.", "The hull is built from a list of measured and predicted phases of these elements, in the same method. Most of those were relaxed by a learned potential and then loosely by DFT, which in a few left the potential's cell as it was.", "A label such as Cs1 counts that element's sites, in the structure's order.", "The formation energy is relative to bcc Cs, H₂ molecules, solid Br₂ and F₂ molecules.", "Our list of phases has no other structure of this formula, so none was compared.", "The gap in r²SCAN+rVV10 is typically 20 to 30% too narrow, by our tests."], "structure": {"cell": {"a": 8.052, "b": 4.647, "c": 8.26, "beta": 108.9}, "sites": [["Cs", "2m", 0.2728, 0, 0.797], ["Cs", "2n", 0.2437, 0.5, 0.2041], ["H", "1a", 0, 0, 0], ["Br", "1f", 0, 0.5, 0.5], ["Br", "1g", 0.5, 0, 0.5], ["F", "1e", 0.5, 0.5, 0]], "relaxed_in": "r²SCAN+rVV10", "before_relaxation": {"source": "a calculated one from the Alexandria database", "space_group": "P2/m", "cell": {"a": 8.291, "b": 4.788, "c": 8.472, "beta": 108.97}, "sites": [["Cs", "2m", 0.2691, 0, 0.7899], ["Cs", "2n", 0.2444, 0.5, 0.2114], ["H", "1a", 0, 0, 0], ["Br", "1f", 0, 0.5, 0.5], ["Br", "1g", 0.5, 0, 0.5], ["F", "1e", 0.5, 0.5, 0]]}}, "values": {"formation_energy_eV_per_atom": -1.782, "energy_above_hull_meV_per_atom": 52, "cohesive_energy_eV_per_atom": 2.94, "band_gap_eV": 3.55, "gap_is_direct": false, "least_direct_gap_eV": 3.61, "density_g_per_cm3": 4.04, "volume_Å3_per_atom": 36.55, "magnetic_order": "none", "dimensions_of_bonding": 3, "is_polar": false, "nearest_neighbours_Å": {"Cs–F": 3.06, "Cs–H": 3.15, "Cs–Br": 3.5}, "neighbours": {"Cs1": "2 F at 3.09 Å (F–Cs–F 97°), 1 H at 3.17 Å and 3 Br (1 at 3.50 and 2 at 3.57 Å) [CsF₂HBr₃ octahedron, uneven bonds, angles 81 to 97°]", "Cs2": "1 F at 3.06 Å, 2 H at 3.15 Å and 3 Br (2 at 3.52 and 1 at 3.60 Å) [CsFH₂Br₃ octahedron, uneven bonds, angles 82 to 97°]", "H": "6 Cs (4 at 3.15 and 2 at 3.17 Å)", "Br1": "6 Cs (4 at 3.57 and 2 at 3.60 Å)", "Br2": "6 Cs (2 at 3.50 and 4 at 3.52 Å)", "F": "6 Cs (2 at 3.06 and 4 at 3.09 Å)"}, "lowest_mixture_of_other_formulas": [{"formula": "CsBr", "space_group": "Pm-3m", "share_of_atoms": 0.5, "formation_energy_eV_per_atom": -2.06, "structure_is_from": "the Materials Project"}, {"formula": "CsF", "space_group": "Fm-3m", "share_of_atoms": 0.25, "formation_energy_eV_per_atom": -2.919, "structure_is_from": "the Materials Project"}, {"formula": "CsH", "space_group": "Pm-3m", "share_of_atoms": 0.25, "formation_energy_eV_per_atom": -0.3, "structure_is_from": "the Materials Project"}], "energy_above_that_mixture_meV_per_atom": 52}, "notes_on_the_results": {"notes": ["The CsH in the mixture lies 7 meV per atom below a measured form, which is in space group Fm-3m (COD 9008622).", "No moments survive from a start with parallel spins.", "The band gap is indirect, from the zone-boundary point k = (0.5, 0.5, 0) to the zone-boundary point k = (0, 0, 0.5). The least direct gap lies at the zone-boundary point k = (0, 0, 0.5). Here k is in the reciprocal axes of the conventional cell."], "on_the_method": {"known_error": "On compounds with a large volume per atom in our tests, it missed measured formation enthalpies by 0.06 eV per atom and volumes by 1.7% on average. Its competing phases and elements may have used any of our builds. Put on one zero, their energies agreed within 0.13 meV per atom in nine of ten, but about one magnetic run in fifty ended in another state."}}, "run_times": {"relaxation_and_ground_state": ["The learned potential PET-MAD, first guess at the structure, which DFT may not use (8 atoms): 10 s on 4 vCPUs (AMD EPYC).", "r²SCAN+rVV10 single point (8 atoms, 32 k-points, spin-polarised): 20 s on 4 vCPUs (Intel Xeon).", "r²SCAN+rVV10 relaxation (8 atoms, 32 k-points, 6 steps): 18 s on 4 vCPUs (Intel Xeon).", "r²SCAN+rVV10 relaxation (8 atoms, 140 k-points, 2 steps): 6 s on 16 vCPUs (Intel Xeon).", "r²SCAN+rVV10 single point with band energies (8 atoms, 32 k-points, bands at 97 k-points): 9 s on 16 vCPUs (Intel Xeon).", "r²SCAN+rVV10 single point with band energies (8 atoms, 32 k-points, bands at 21 k-points): 16 s on 4 vCPUs (Intel Xeon).", "Together these used 8.3 vCPU-minutes."]}}